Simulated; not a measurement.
{"formula": "Nb3Mn5Co3Al", "space_group": "P3m1", "property": "magnetic moments under pressure", "method": {"name": "r²SCAN, from cells of slightly less and more volume with the shape and atoms relaxed, at 0 K", "program": "dft", "known_error": "In our tests of r²SCAN on three strongly magnetic metals, the net moment's fall with pressure was within 12% of the measured one in two of them, but three times too small in YFe₂, and in 29 crystals whose d ln m/d ln V was 1 or more, another meta-GGA found no magnetic order in half, and typically differed by a factor of two in the rest."}, "notes": ["r²SCAN can give V, Cr or Mn moments that are too large, or that the real metal lacks, and may then make it far too soft. In one test, on ten metals in which a third or more of the atoms were of those elements and had at least 1 μB, three bulk moduli were 24 to 43% below the measured ones, and the rest within 18%.", "The remaining notes are on the crystal's structure and ground state.", "r²SCAN puts the magnetic metals Cr, Fe and Co too low in energy beside many of their compounds, so one that has been made can seem unstable, most of all where that element is among its competing phases.", "r²SCAN can give a metal moments that are too large, or that the real one lacks, and can choose the wrong order."], "caution": "The crystal's structure or ground state is in some doubt; see the notes after the results.", "values": {"log_moment_slope_with_log_volume": 2.65, "hydrostatic_bulk_modulus_GPa": 140}, "structure": {"cell": {"a": 4.864, "c": 7.759}, "sites": [["Nb", "1a", 0, 0, 0], ["Nb", "1a", 0, 0, 0.3535], ["Nb", "1b", "1/3", "2/3", 0.4904], ["Mn", "1c", "2/3", "1/3", 0.4107], ["Mn", "1c", "2/3", "1/3", 0.9291], ["Mn", "3d", 0.8375, 0.1625, 0.6741], ["Co", "3d", 0.4938, 0.5062, 0.1722], ["Al", "1b", "1/3", "2/3", 0.8702]], "relaxed_in": "r²SCAN", "starting_structure": "a calculated one, made by putting other elements into a structure from the Materials Project or the Crystallography Open Database and relaxing it with the learned potential PET-OMat"}, "ground_state": {"method": "r²SCAN", "program": "dft", "energy_above_hull_meV_per_atom": 151, "magnetic_order": "antiferromagnetic"}, "notes_on_the_results": {"notes": ["With 2% less and more volume (steps of 0.02 in ln V), and the shape and atoms relaxed, in the same magnetic order, the pressure changes by +3.00 and −2.62 GPa, which is a bulk modulus of 140 GPa. Each 1% of volume changes a by 0.36% and c by 0.28%.", "The integral of the spin density's size, which is 1.48 μB per atom, changes by −5.28% when squeezed and by +5.31% when stretched, so d ln m/d ln V is 2.65.", "The remaining notes are on the crystal's structure and ground state.", "In its magnetic order, a distortion strains the crystal by up to 0.3% and shifts atoms by up to 0.03 Å, which is averaged out in the structure that is given."]}, "run_times": {"this_property": ["r²SCAN relaxation in a fixed cell, 7 runs (24 atoms, 288 k-points, spin-polarised): from 2.0 min (4 steps) to 9.4 min (7 steps) on 16 vCPUs, summing to 37 min."]}}